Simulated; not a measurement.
{"formula": "CoRu7", "space_group": "P-6m2", "property": "magnetic ordering temperature, exchange couplings and magnons", "method": {"name": "r²SCAN linear response, with a classical Monte Carlo", "program": "The DFT code and UppASD 6.0.2"}, "notes": ["The spins are turned slightly, with all the electrons free to relax, and the energy is mapped on E = −Σ J e·e over pairs of unit vectors, so a positive J favours parallel spins.", "The model leaves out anisotropy, which can hold a collinear order against a small gain.", "The Curie–Weiss temperature is much rougher than an ordering temperature, and can have the wrong sign where couplings compete.", "A coupling's neighbours are the number of such pairs that an atom of its first site has, on average.", "The remaining notes are on the crystal's structure and ground state.", "r²SCAN puts the magnetic metals Cr, Fe and Co too low in energy beside many of their compounds, so one that has been made can seem unstable, most of all where that element is among its competing phases.", "r²SCAN can give a metal moments that are too large, or that the real one lacks, and can choose the wrong order."], "caution": "Some of these results are doubtful; see the notes after them.", "values": {"neel_temperature_K": null, "mean_field_temperature_K": null, "curie_weiss_temperature_K": -211, "model_keeps_the_order": false, "magnon_bandwidth_meV": null, "mean_spins_with_what_they_induce_μB": {"Co": 1.02}, "chief_couplings": [{"pair": "Co–Co", "distance_Å": 4.22, "neighbours": 2, "spins": "parallel", "J_meV": 7.8}, {"pair": "Co–Co", "distance_Å": 5.37, "neighbours": 6, "spins": "67% opposed", "J_meV": -10.1}, {"pair": "Co–Co", "distance_Å": 6.83, "neighbours": 4, "spins": "parallel", "J_meV": -1.2}, {"pair": "Co–Co", "distance_Å": 6.83, "neighbours": 8, "spins": "opposed", "J_meV": -0.4}, {"pair": "Co–Co", "distance_Å": 8.45, "neighbours": 2, "spins": "parallel", "J_meV": -3.0}, {"pair": "Co–Co", "distance_Å": 9.3, "neighbours": 4, "spins": "opposed", "J_meV": -0.7}, {"pair": "Co–Co", "distance_Å": 9.3, "neighbours": 2, "spins": "parallel", "J_meV": -0.4}, {"pair": "Co–Co", "distance_Å": 10.01, "neighbours": 12, "spins": "67% opposed", "J_meV": 0.5}, {"pair": "Co–Co", "distance_Å": 12.67, "neighbours": 2, "spins": "parallel", "J_meV": -1.0}]}, "structure": {"cell": {"a": 5.368, "c": 4.224}, "sites": [["Co", "1a", 0, 0, 0], ["Ru", "1d", "1/3", "2/3", 0.5], ["Ru", "3j", 0.5001, 0.4999, 0], ["Ru", "3k", 0.838, 0.162, 0.5]], "relaxed_in": "r²SCAN", "starting_structure": "an ordered model of a disordered alloy, made by putting other elements into a structure from the Materials Project or the Crystallography Open Database and relaxing it with the learned potential PET-OMat"}, "ground_state": {"method": "r²SCAN", "program": "dft", "energy_above_hull_meV_per_atom": 77, "magnetic_order": "antiferromagnetic"}, "notes_on_the_results": {"notes": ["In this calculation it is a metal.", "All of one atom's couplings add up to: Co +24.0 meV. In such a sum each counts as positive where it favours this order. The model fades them out between 12 and 24 Å, and each sum is of the faded ones, though the chief couplings are given whole. Pairs that the crystal's symmetry relates have different couplings in this order, which no Heisenberg model on a rigid lattice would give. The couplings are therefore averaged, and then add up to: Co +31.1 meV. In the model, parallel spins lie 43 meV per spin above this order, with the structure held.", "Cooled in UppASD, the model ends in a spiral or canted state, 6.4 meV per spin below this order. That gain is 29.1% of the cooled state's energy. In that state the Co–Co pairs at 5.37 Å that are parallel in this order have a mean cosine of −0.50, and the Co–Co pairs at 5.37 Å that are opposed in this order have a mean cosine of −0.50. That is for the averaged couplings. With those that were calculated, a small turn lowers this order's energy markedly, so a canted state or another order may lie lower.", "In a classical Monte Carlo (UppASD) the cooled state orders at 86 K, against 169 K in mean field. Since that state isn't the collinear order that was calculated, neither of its temperatures is given as a value. Couplings from small turns may not hold so far from the calculated order, so they suggest only that turning some spins would lower it. Moments this small change their size as they turn, which the model leaves out, so the temperatures may be wrong by a factor of two or more.", "The response is on a k-mesh of 432 points, with a smearing of 0.1 eV.", "A metal's distant couplings converge slowly. In our test on 142 metals of up to 16 atoms, by the force theorem, a k-mesh 1.5 times as fine, with the couplings faded out by 36 Å, changed the mean-field temperature by a median 1%. It changed those stiffnesses and magnon speeds that we would give as values by a median 3%, and one in ten by over 14%, and it reversed the order's stability against small turns in 9 of the metals.", "The remaining notes are on the crystal's structure and ground state.", "A non-collinear magnetic order, of which none was calculated, is likely to be lower."]}, "run_times": {"this_property": ["r²SCAN single point (16 atoms, 105 k-points, spin-polarised, light settings): 21 s on 4 vCPUs (AMD EPYC).", "r²SCAN single point with exchange couplings (16 atoms, 432 k-points, spin-polarised): 4.2 min on 60 vCPUs (Intel Xeon).", "UppASD, classical Heisenberg Monte Carlo temperature scan with the model's ground state (2 spins and 562 couplings per cell, supercells of some thousands of spins): 7.4 min on 2 vCPUs (Intel Xeon).", "Together these used 4.5 vCPU-hours."]}}